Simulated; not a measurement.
{"series": "Ions by the loss of O from RuO(OH)ₙ, in the gas", "what_changes": "the number of OH ligands, n", "about": "These values are gathered from the members' own records, and the series may have further members that aren't given here. A pair of members is compared in the methods that have both. The methods disagree on it if two put it in opposite orders, each by more than any stated margin, and it's otherwise too close to tell if one is within that margin. Signs are counted likewise. A percentage is null where the mean size is within the margin. Agreement between methods doesn't show that they're right.", "quantities": [{"quantity": "the threshold at 0 K of dissociative attachment, with the electron on what is lost, in eV", "methods_and_checks": ["A threshold is the least energy that an electron has to bring for the parts at rest, with no barrier or resonance calculated, and a negative one means that the step gives out energy. Single points in PySCF, in a triple-zeta basis with diffuse functions (quadruple zeta for CCSD(T)), on ωB97X-D3(BJ) structures, with a shared spin–orbit shift and, unless the value is vertical, zero-point energy. A member may never have been made. Each ion has the lowest form that any start reached. Other isomers weren't searched for, and may lie lower. Thresholds of attachment aren't checked against measurements."], "members": [{"member": "e⁻ + RuO → Ru + O⁻", "note": "One determinant may give only part of the spin–orbit lowering of the free Ru, so thresholds that produce it may be too high.", "ωB97M-V": 3.19, "PBE0-D3(BJ)": 3.3, "r²SCAN-D4": 3.75, "B2GP-PLYP-D3(BJ)": 3.58, "CCSD(T)": 3.45}, {"member": "e⁻ + RuO(OH) → Ru(OH) + O⁻", "note": "The methods disagree on the spin of RuO(OH): the quartet is lower in r²SCAN-D4, by up to 0.03 eV. The relaxed RuO(OH) is taken as the doublet in every method. ωB97M-V is 0.55 eV from CCSD(T) for this value, so the main value is unsure. Its own record has more doubts.", "ωB97M-V": 3.61, "PBE0-D3(BJ)": 3.66, "r²SCAN-D4": 3.95, "B2GP-PLYP-D3(BJ)": 4.16, "CCSD(T)": 4.15}, {"member": "e⁻ + RuO(OH)2 → Ru(OH)2 + O⁻", "note": "The methods disagree on the spin of RuO(OH)2: the singlet is lower in ωB97M-V, by up to 0.05 eV. The relaxed RuO(OH)2 is taken as the triplet in every method. CCSD(T) is unsure, since its triples move it by 0.72 eV for this value.", "ωB97M-V": 3.01, "PBE0-D3(BJ)": 3.22, "r²SCAN-D4": 3.66, "B2GP-PLYP-D3(BJ)": 3.53, "CCSD(T)": 3.32}], "agreement": {"margin": 0.05, "all methods": {"on_each_member's_sign": {"agree": 3, "disagree": 0}, "on_each_pair's_order": {"agree": 2, "disagree": 0, "too_close_to_tell": 1}}, "PBE0-D3(BJ) against ωB97M-V": {"on_each_member's_sign": {"agree": 3, "disagree": 0}, "on_each_pair's_order": {"agree": 3, "disagree": 0}, "mean_difference": 0.123, "mean_absolute_difference_as_percent_of_the_mean_size": 3.8, "mean_absolute_difference_in_changes_between_members_as_percent_of_their_mean_size": 26.7}, "r²SCAN-D4 against ωB97M-V": {"on_each_member's_sign": {"agree": 3, "disagree": 0}, "on_each_pair's_order": {"agree": 3, "disagree": 0}, "mean_difference": 0.517, "mean_absolute_difference_as_percent_of_the_mean_size": 15.8, "mean_absolute_difference_in_changes_between_members_as_percent_of_their_mean_size": 51.7}, "B2GP-PLYP-D3(BJ) against ωB97M-V": {"on_each_member's_sign": {"agree": 3, "disagree": 0}, "on_each_pair's_order": {"agree": 2, "disagree": 0, "too_close_to_tell": 1}, "mean_difference": 0.487, "mean_absolute_difference_as_percent_of_the_mean_size": 14.9, "mean_absolute_difference_in_changes_between_members_as_percent_of_their_mean_size": 26.7}, "CCSD(T) against ωB97M-V": {"on_each_member's_sign": {"agree": 3, "disagree": 0}, "on_each_pair's_order": {"agree": 3, "disagree": 0}, "mean_difference": 0.37, "mean_absolute_difference_as_percent_of_the_mean_size": 11.3, "mean_absolute_difference_in_changes_between_members_as_percent_of_their_mean_size": 46.7}}}, {"quantity": "the threshold at 0 K of dissociative ionisation, in eV", "methods_and_checks": ["A threshold is the least energy that an electron has to bring for the parts at rest, with no barrier or resonance calculated, and a negative one means that the step gives out energy. Single points in PySCF, in a triple-zeta basis with diffuse functions (quadruple zeta for CCSD(T)), on ωB97X-D3(BJ) structures, with a shared spin–orbit shift and, unless the value is vertical, zero-point energy. A member may never have been made. Each ion has the lowest form that any start reached. Other isomers weren't searched for, and may lie lower. The check that follows covers only the members that are marked as within it. On 16 measured thresholds of dissociative ionisation (of halomethanes, three hydrides and three carbonyls), ωB97M-V is off by a mean of 0.25 eV (2.1%), which passes the limit of 3% that was set beforehand, as do its trends."], "members": [{"member": "e⁻ + RuO → Ru⁺ + O + 2 e⁻", "note": "ωB97M-V is 0.51 eV from CCSD(T) for this value, so the main value is unsure. CCSD(T) is unsure, since its triples move it by 0.78 eV for this value. Its own record has more doubts.", "ωB97M-V": 11.54, "PBE0-D3(BJ)": 11.98, "r²SCAN-D4": 12.75, "B2GP-PLYP-D3(BJ)": 12.1, "CCSD(T)": 12.05}, {"member": "e⁻ + RuO(OH) → Ru(OH)⁺ + O + 2 e⁻", "note": "The methods disagree on the spin of RuO(OH): the quartet is lower in r²SCAN-D4, by up to 0.03 eV. The relaxed RuO(OH) is taken as the doublet in every method. ωB97M-V is 0.38 eV from CCSD(T) for this value, so the main value is unsure. Its own record has more doubts.", "ωB97M-V": 12.76, "PBE0-D3(BJ)": 12.64, "r²SCAN-D4": 13.06, "B2GP-PLYP-D3(BJ)": 13.16, "CCSD(T)": 13.14}, {"member": "e⁻ + RuO(OH)2 → Ru(OH)2⁺ + O + 2 e⁻", "note": "The methods disagree on the spin of RuO(OH)2: the singlet is lower in ωB97M-V, by up to 0.05 eV. The relaxed RuO(OH)2 is taken as the triplet in every method. CCSD(T) is unsure, since its triples move it by 0.61 eV for this value. Its own record has more doubts.", "ωB97M-V": 13.15, "PBE0-D3(BJ)": 13.19, "r²SCAN-D4": 13.58, "B2GP-PLYP-D3(BJ)": 13.54, "CCSD(T)": 13.45}], "agreement": {"margin": 0.05, "all methods": {"on_each_member's_sign": {"agree": 3, "disagree": 0}, "on_each_pair's_order": {"agree": 3, "disagree": 0}}, "PBE0-D3(BJ) against ωB97M-V": {"on_each_member's_sign": {"agree": 3, "disagree": 0}, "on_each_pair's_order": {"agree": 3, "disagree": 0}, "mean_difference": 0.12, "mean_absolute_difference_as_percent_of_the_mean_size": 1.6, "mean_absolute_difference_in_changes_between_members_as_percent_of_their_mean_size": 34.8}, "r²SCAN-D4 against ωB97M-V": {"on_each_member's_sign": {"agree": 3, "disagree": 0}, "on_each_pair's_order": {"agree": 3, "disagree": 0}, "mean_difference": 0.647, "mean_absolute_difference_as_percent_of_the_mean_size": 5.2, "mean_absolute_difference_in_changes_between_members_as_percent_of_their_mean_size": 56.5}, "B2GP-PLYP-D3(BJ) against ωB97M-V": {"on_each_member's_sign": {"agree": 3, "disagree": 0}, "on_each_pair's_order": {"agree": 3, "disagree": 0}, "mean_difference": 0.45, "mean_absolute_difference_as_percent_of_the_mean_size": 3.6, "mean_absolute_difference_in_changes_between_members_as_percent_of_their_mean_size": 10.6}, "CCSD(T) against ωB97M-V": {"on_each_member's_sign": {"agree": 3, "disagree": 0}, "on_each_pair's_order": {"agree": 3, "disagree": 0}, "mean_difference": 0.397, "mean_absolute_difference_as_percent_of_the_mean_size": 3.2, "mean_absolute_difference_in_changes_between_members_as_percent_of_their_mean_size": 13.0}}}, {"quantity": "the threshold at 0 K of dissociative attachment, with the electron on what remains, in eV", "methods_and_checks": ["A threshold is the least energy that an electron has to bring for the parts at rest, with no barrier or resonance calculated, and a negative one means that the step gives out energy. Single points in PySCF, in a triple-zeta basis with diffuse functions (quadruple zeta for CCSD(T)), on ωB97X-D3(BJ) structures, with a shared spin–orbit shift and, unless the value is vertical, zero-point energy. A member may never have been made. Each ion has the lowest form that any start reached. Other isomers weren't searched for, and may lie lower. Thresholds of attachment aren't checked against measurements."], "members": [{"member": "e⁻ + RuO → Ru⁻ + O", "note": "One determinant may give only part of the spin–orbit lowering of the free Ru⁻, so thresholds that produce it may be too high.", "ωB97M-V": 3.71, "PBE0-D3(BJ)": 3.89, "r²SCAN-D4": 4.4, "B2GP-PLYP-D3(BJ)": 4.09, "CCSD(T)": 3.81}, {"member": "e⁻ + RuO(OH) → Ru(OH)⁻ + O", "note": "The methods disagree on the spin of RuO(OH): the quartet is lower in r²SCAN-D4, by up to 0.03 eV. The relaxed RuO(OH) is taken as the doublet in every method. CCSD(T) is unsure, since its triples move it by 0.86 eV for this value. Its own record has more doubts.", "ωB97M-V": 4.24, "PBE0-D3(BJ)": 4.13, "r²SCAN-D4": 4.39, "B2GP-PLYP-D3(BJ)": 4.55, "CCSD(T)": 4.31}, {"member": "e⁻ + RuO(OH)2 → Ru(OH)2⁻ + O", "note": "The methods disagree on the spin of RuO(OH)2: the singlet is lower in ωB97M-V, by up to 0.05 eV. The relaxed RuO(OH)2 is taken as the triplet in every method. CCSD(T) is unsure, since its triples move it by 0.73 eV for this value.", "ωB97M-V": 2.91, "PBE0-D3(BJ)": 3.2, "r²SCAN-D4": 3.7, "B2GP-PLYP-D3(BJ)": 3.33, "CCSD(T)": 3.07}], "agreement": {"margin": 0.05, "all methods": {"on_each_member's_sign": {"agree": 3, "disagree": 0}, "on_each_pair's_order": {"agree": 2, "disagree": 0, "too_close_to_tell": 1}}, "PBE0-D3(BJ) against ωB97M-V": {"on_each_member's_sign": {"agree": 3, "disagree": 0}, "on_each_pair's_order": {"agree": 3, "disagree": 0}, "mean_difference": 0.12, "mean_absolute_difference_as_percent_of_the_mean_size": 5.3, "mean_absolute_difference_in_changes_between_members_as_percent_of_their_mean_size": 30.1}, "r²SCAN-D4 against ωB97M-V": {"on_each_member's_sign": {"agree": 3, "disagree": 0}, "on_each_pair's_order": {"agree": 2, "disagree": 0, "too_close_to_tell": 1}, "mean_difference": 0.543, "mean_absolute_difference_as_percent_of_the_mean_size": 15.0, "mean_absolute_difference_in_changes_between_members_as_percent_of_their_mean_size": 48.1}, "B2GP-PLYP-D3(BJ) against ωB97M-V": {"on_each_member's_sign": {"agree": 3, "disagree": 0}, "on_each_pair's_order": {"agree": 3, "disagree": 0}, "mean_difference": 0.37, "mean_absolute_difference_as_percent_of_the_mean_size": 10.2, "mean_absolute_difference_in_changes_between_members_as_percent_of_their_mean_size": 8.3}, "CCSD(T) against ωB97M-V": {"on_each_member's_sign": {"agree": 3, "disagree": 0}, "on_each_pair's_order": {"agree": 3, "disagree": 0}, "mean_difference": 0.11, "mean_absolute_difference_as_percent_of_the_mean_size": 3.0, "mean_absolute_difference_in_changes_between_members_as_percent_of_their_mean_size": 6.8}}}]}